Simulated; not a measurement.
{"formula": "HfZrPt2Cu2In2", "space_group": "P-4m2", "property": "orbital make-up of the electronic states", "method": {"name": "r²SCAN, with Löwdin's projections of the states", "program": "our DFT code", "known_error": "In our tests on 61 crystals, our DFT code and VASP agreed within 0.05 eV on a centre and 1 point on a share nine times in ten, but another choice of orbitals often changes a share by 10 to 60% of itself, and typically moves a centre by 0.1 eV, or by 0.3 for an early metal's d and 0.7 for a metal's p."}, "notes": ["Our DFT code projects the states on free atoms' orbitals, made orthogonal by Löwdin's method, and our own script averages over energy, so counts and shares are approximate.", "A shell's centre is the mean energy of the middle 80% of its filled states, over all its element's atoms, and its marks are the means around their 10% and 90% points. Its count includes its share of the bonds, so a formally empty shell has one too.", "Energies are from the Fermi level, and states are counted down to −12 eV, or −17 for Hf 5d, Zr 4d, In 5s and In 5p. A shell may have gaps between its marks, so its centre is a mean and needn't be a level. Weight in a distant band can pull a mark far out, and the centre too.", "Densities of states are of both spins, and are converged to about 5%, except beside narrow peaks and in dips. Those at the Fermi level are averaged over about 0.1 eV, so beside a steep edge they take in its tail.", "The rest of the states lies in shells that aren't named, such as most elements' outer s, or in no orbital, as between the atoms. Most metals' empty p shells aren't projected on, so their neighbours' counts and shares take in part of that weight.", "These states are calculated without spin–orbit coupling, which would split Hf 5d, In 5p and Pt 5d."], "values": {"filled_shells": {"Hf 5d": {"electrons_per_atom": 3.2, "centre_eV": -2.88, "lower_mark_eV": -6.1, "upper_mark_eV": -0.3}, "Zr 4d": {"electrons_per_atom": 3.1, "centre_eV": -2.6, "lower_mark_eV": -5.8, "upper_mark_eV": -0.3}, "Pt 5d": {"electrons_per_atom": 8.9, "centre_eV": -3.84, "lower_mark_eV": -5.2, "upper_mark_eV": -2.1}, "Cu 3d": {"electrons_per_atom": 9.7, "centre_eV": -3.17, "lower_mark_eV": -4.1, "upper_mark_eV": -2.3}, "In 5s": {"electrons_per_atom": 1.1, "centre_eV": -6.76, "lower_mark_eV": -8.7, "upper_mark_eV": -2.1}, "In 5p": {"electrons_per_atom": 2.6, "centre_eV": -3.45, "lower_mark_eV": -6.4, "upper_mark_eV": -0.6}}, "states_at_the_fermi_level_per_eV_per_atom": 0.34, "mean_states_per_eV_per_atom_in_ranges_from_the_fermi_level": {"−1.5 to 0 eV": 0.54, "−0.3 to 0 eV": 0.53, "0 to 0.3 eV": 0.21, "0 to 1.5 eV": 0.26}, "shares_at_the_fermi_level_percent": {"Zr 4d": 27, "Hf 5d": 24, "In 5p": 16, "Pt 5d": 13, "Cu 3d": 10, "In 5s": 1, "the rest": 9}, "states_at_the_fermi_level_per_eV_per_atom_of_its_element": {"Hf 5d": 0.65, "Zr 4d": 0.73, "Pt 5d": 0.18, "Cu 3d": 0.13, "In 5s": 0.012, "In 5p": 0.22}}, "structure": {"cell": {"a": 4.588, "c": 6.498}, "sites": [["Hf", "1a", 0, 0, 0], ["Zr", "1c", 0.5, 0.5, 0.5], ["Pt", "2g", 0, 0.5, 0.2461], ["Cu", "2g", 0, 0.5, 0.7559], ["In", "1b", 0.5, 0.5, 0], ["In", "1d", 0, 0, 0.5]], "relaxed_in": "r²SCAN", "starting_structure": "a calculated one from the Open Quantum Materials Database"}, "ground_state": {"method": "r²SCAN", "program": "our DFT code", "energy_above_hull_meV_per_atom": 37, "magnetic_order": "none"}, "notes_on_the_results": {"notes": ["Within 1.5 eV of the Fermi level the density of states, per eV and atom and averaged over about 0.1 eV, is highest (0.60) at −1.20 eV. It stays above half of that from −1.93 to +0.03 eV, which reaches beyond those 1.5 eV. Within 1.5 eV of the Fermi level it is lowest (0.15) at +0.30 eV."]}, "run_times": {"this_property": ["Our DFT code, r²SCAN single point with density of states (8 atoms, 384 k-points, 1,960-point k-mesh for the density of states): 1.9 min on 4 vCPUs (AMD EPYC)."]}}